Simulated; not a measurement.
{"formula": "ScHf2Ni4Ge2Si2", "space_group": "Immm", "property": "electric field gradients and quadrupole couplings", "method": {"name": "r²SCAN", "program": "our DFT code", "known_error": "In our tests on 74 crystals, 83 quadrupole couplings of various elements lay typically 10% from the measured ones, and within 25% four times in five, though small ones can be far off."}, "notes": ["The gradients are for atoms at rest. Vzz is the tensor's principal value of largest size. A coupling is the size of eQVzz/h, for the isotope's tabulated quadrupole moment Q (Stone, IAEA, INDC(NDS)-0833, 2021).", "Spin–orbit coupling is left out, which can move the gradients at and beside Hf. In our tests it moved some heavy elements' by next to nothing, and Bi's in Bi₂Se₃ by over half.", "The gradient at Ni is less sure than the known error says. In our repeats of gradients over 0.3 × 10²¹ V/m² that passed our other checks, our DFT code's and VASP's sizes differed by over a quarter at 17 of 48 sites of Ni and 12 of 44 of Ir, against 4% of all others."], "caution": "Some of these results are doubtful; see the notes after them.", "values": {"sites": {"Sc": {"Vzz_1e21_V_per_m2": -0.18, "asymmetry": 0.33, "Vzz_axis": "along c (towards a neighbouring Si)", "isotope": "45Sc", "quadrupole_coupling_size_MHz": 0.977, "highest_NQR_line_MHz": 0.207}, "Hf": {"Vzz_1e21_V_per_m2": -11.9, "asymmetry": 0.66, "isotope": "177Hf", "quadrupole_coupling_size_MHz": 970, "highest_NQR_line_MHz": 198}, "Ni": {"Vzz_1e21_V_per_m2": 1.48, "asymmetry": 0.6, "isotope": "61Ni", "quadrupole_coupling_size_MHz": 5.81, "highest_NQR_line_MHz": 3.08}, "Ge": {"Vzz_1e21_V_per_m2": 8.47, "asymmetry": 0.01, "isotope": "73Ge", "quadrupole_coupling_size_MHz": 40.1, "highest_NQR_line_MHz": 6.69}, "Si": {"Vzz_1e21_V_per_m2": -2.16, "asymmetry": 0.01}}}, "structure": {"cell": {"a": 3.841, "b": 6.419, "c": 12.785}, "sites": [["Sc", "2a", 0, 0, 0], ["Hf", "4j", 0.5, 0, 0.3714], ["Ni", "8l", 0, 0.3005, 0.3184], ["Ge", "4h", 0, 0.2005, 0.5], ["Si", "4i", 0, 0, 0.2147]], "relaxed_in": "r²SCAN", "starting_structure": "a calculated one from the Open Quantum Materials Database"}, "ground_state": {"method": "r²SCAN", "program": "our DFT code", "energy_above_hull_meV_per_atom": 0, "magnetic_order": "none"}, "notes_on_the_results": {"notes": ["At Hf, Ni, Ge and Si, a coarser mesh of k-points may change the gradient by up to a quarter, or by 0.04 × 10²¹ V/m² where it is small."]}, "run_times": {"this_property": ["Our DFT code, r²SCAN single point with electric field gradients, 2 runs (11 atoms): 14 s (648 k-points) and 22 s (1,280 k-points) on 16 vCPUs (AMD EPYC)."]}}